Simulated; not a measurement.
{"formula": "GdCd3", "space_group": "P6_3/mmc", "property": "magnetic moments under pressure", "method": {"name": "r²SCAN, from cells of slightly less and more volume with the shape and atoms relaxed, at 0 K", "program": "dft", "known_error": "In our tests of r²SCAN on three strongly magnetic metals, the net moment's fall with pressure was within 12% of the measured one in two of them, but three times too small in YFe₂, and in 29 crystals whose d ln m/d ln V was 1 or more, another meta-GGA found no magnetic order in half, and typically differed by a factor of two in the rest."}, "notes": ["The remaining notes are on the crystal's structure and ground state.", "r²SCAN can choose the wrong magnetic order in a metal."], "structure": {"cell": {"a": 6.649, "c": 4.943}, "sites": [["Gd", "2c", "1/3", "2/3", 0.25], ["Cd", "6h", 0.8405, 0.681, 0.25]], "relaxed_in": "r²SCAN", "starting_structure": "a calculated one from the Materials Project"}, "values": {"log_moment_slope_with_log_volume": 0.04, "hydrostatic_bulk_modulus_GPa": 60.7}, "ground_state": {"method": "r²SCAN", "program": "dft", "energy_above_hull_meV_per_atom": 0, "magnetic_order": "antiferromagnetic"}, "notes_on_the_results": {"notes": ["With 2% less and more volume (steps of 0.02 in ln V), and the shape and atoms relaxed, in the same magnetic order, the pressure changes by +1.27 and −1.16 GPa, which is a bulk modulus of 60.7 GPa. Each 1% of volume changes a by 0.37% and c by 0.26%.", "The integral of the spin density's size, which is 1.94 μB per atom, changes by −0.08% when squeezed and by +0.08% when stretched, so d ln m/d ln V is 0.04."]}, "run_times": {"this_property": ["r²SCAN relaxation in a fixed cell, 5 runs (8 atoms, 640 k-points, spin-polarised): from 24 s (1 step) to 53 s (3 steps) on 16 vCPUs (AMD EPYC), summing to 3.5 min."]}}